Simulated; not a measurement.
{"formula": "Zn2TeSe", "space_group": "R3m", "property": "point defect", "of": {"defect": "F on Se's site"}, "method": {"name": "HSE06 supercell at one k-point, with the atoms held where r²SCAN+rVV10 left them after a search in PBEsol, and corrected for its size", "program": "VASP 6.6.1, with our DFT code for the band gap and the permittivities, and pydefect 0.10.1 for the correction", "known_error": "Twenty donors' levels were 0.13 eV from measured ones on average, but the eight deeper than 0.1 eV were 0.3 off and the worst 1.2."}, "notes": ["Charges from +1 to −1 were calculated, in a supercell of 48 atoms whose images lie 11.0 Å apart. There, at one mean-value k-point, away from Γ, VASP relaxed eleven defect structures with PBEsol, and then, with r²SCAN+rVV10, the best at each charge that the defect held. A relaxation stops, often at its first step in the second functional, once it is predicted to gain under 4 meV more in the first or 8 meV in the second, and that gain is counted. One that runs out of steps may have up to 50 meV left. The size correction (after Kumagai and Oba) uses a static permittivity of 10.0 to 10.2 by axis.", "Only the nearest neighbours are listed, so longer bonds may be left out.", "The remaining notes are on the crystal's structure and ground state.", "Without spin–orbit coupling, a narrow gap in r²SCAN+rVV10 of a compound of Sb, Te, Hg or Tl can be too wide as well as too narrow.", "With spin–orbit coupling a gap in r²SCAN+rVV10 is usually too narrow, so it needn't be nearer the real one than the gap without."], "caution": "The crystal's structure or ground state is in some doubt; see the notes after the results.", "structure": {"cell": {"a": 4.151, "c": 20.311}, "sites": [["Zn", "3a", 0, 0, 0], ["Zn", "3a", 0, 0, 0.4894], ["Te", "3a", 0, 0, 0.6189], ["Se", "3a", 0, 0, 0.1201]], "relaxed_in": "r²SCAN+rVV10", "starting_structure": "a calculated one from the Materials Project"}, "values": {"host_band_gap_eV": 1.55, "stable_charges": [1, -1], "transition_levels": [{"charges": "+1/-1", "above_valence_band_eV": 1.31, "below_conduction_band_eV": 0.24}]}, "ground_state": {"method": "r²SCAN+rVV10", "program": "our DFT code", "energy_above_hull_meV_per_atom": 31, "magnetic_order": "none"}, "notes_on_the_results": {"notes": ["VASP then ran HSE06 on three of the defect's structures and on the perfect cell, with the atoms held. Those are the states that were stable in r²SCAN or might become so, and the hybrid hasn't tested any other charge. The valence-band top is the perfect cell's highest level, moved by r²SCAN's step from its k-point to the true top, and the gap of 1.5 eV is HSE06's by our DFT code. These values leave out spin–orbit coupling, which narrows the ground state's gap by 0.26 eV.", "As the Fermi level rises through the gap, the defect's charge goes from +1 to −1. (+1/−1) lies 1.31 eV above the valence-band top and 0.24 eV below the conduction-band bottom. It takes more than one electron at once (negative U), and there the charge 0 lies 0.22 eV higher by a hydrogen-like estimate.", "Counting from the valence-band top, the study from r²SCAN+rVV10's energies, in the same gap, has (+1/−1) at 1.13 eV.", "At a charge of +1, it has 2 Zn at 2.00 Å, where Se had 4 Zn at 2.44 to 2.51 Å (of which 2 Zn are now 3.50 to 3.79 Å away), and lies 0.8 Å off the site. At a charge of −1, it has 3 Zn at 2.04 to 2.56 Å, where Se had 4 Zn at 2.44 to 2.51 Å (of which 1 Zn is now 3.30 Å away), and lies 1.1 Å off the site, and one Zn atom has moved 1.1 Å towards the defect's site.", "The remaining notes are on the crystal's structure and ground state.", "Another structure of this formula, one from Alexandria in space group I-42d, lies 17 meV per atom below the crystal."]}, "run_times": {"this_property": ["Our DFT code, r²SCAN single point, 2 runs (4 atoms): 4 s (108 k-points) and 7 s (392 k-points) on 4 vCPUs.", "Our DFT code, r²SCAN single point with band energies, 3 runs (4 atoms): from 5 s (108 k-points, bands at 68 k-points) to 9 s (108 k-points, bands at 3 k-points) on 4 vCPUs, summing to 19 s.", "Our DFT code, HSE06 single point (4 atoms, 196 k-points): 26 s on 16 vCPUs (Intel Xeon).", "Our DFT code, r²SCAN DFPT Γ-point phonons, permittivity and Born charges with their ground state (4 atoms, 256 k-points, 864-point k-mesh for the density and further k-points of its own for the field's response): 2.5 min on 4 vCPUs (Intel Xeon Platinum 8488C).", "pydefect, finite-size charge corrections, 12 runs: 2 to 4 s each on 4 vCPUs, summing to 35 s.", "Its runs, timed or not, include those on the perfect crystal, and the semilocal search for the defect's structures."]}}